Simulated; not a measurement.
{"fragment": "NO", "formula": "NO", "covered_by": "(EtCp)*, 3 in the cell, or 1.9 a nm²", "abbreviations": {"EtCp": "ethylcyclopentadienyl, C7H9"}, "face": "Ru(0001)", "about": "Part of a network of reactions for the thermal atomic layer deposition of Ru on itself. The slab was cut from the crystal at rev-vdW-DF2's lattice (a = 2.711, c = 4.276 Å), and is 6.4 Å thick, with its lowest 50% of atoms held. In rev-vdW-DF2's tests of this slab with Cl, CO and an adatom, a finer k-mesh than the energies' moved an energy of adsorption by up to 0.01 eV (0.5%), a wider cell (where the site was the same) by 0.01 eV (0.6%), and more held layers by 0.07 eV (3.3%), where the percentages are of those energies' mean size.", "method": "Plane-wave PAW DFT in our DFT code. rev-vdW-DF2 made the structures and vibrations, from starts that learned potentials proposed, and r²SCAN+rVV10, optB88-vdW and RPBE are single points on those structures. optB88-vdW is close kin to rev-vdW-DF2, so their agreement shows little. RPBE has no dispersion, so it binds large fragments too weakly, to the slab and to each other. A star marks what is adsorbed. Energies are electronic, with no zero-point energy unless they say so. PET-MAD ran with D3 dispersion. The slab is Ru100, with its lowest 50 atoms held, in a cell of 1.59 nm² by 25 Å, with a dipole correction. Its k-mesh is 2×2 shifted for structures and 3×3 shifted for energies, which are extrapolated from a Gaussian smearing of 0.2 eV. Each energy had a search for lower electronic states. rev-vdW-DF2's also tested for a magnet, and the other methods have spin only where it found one. In a bond or a structure the slab's atoms are marked (s) and the layer's (l), and z is from the slab's highest atom under the layer alone. Atoms count as bonded within 1.22 times the sum of their covalent radii plus 0.1 Å, and hollows of different stacking aren't told apart. Wavenumbers are with the slab held still, so by the reduced mass the stretch of a bond to one of its atoms is too low, by up to about half where that atom is much the lighter. The layer is held still too, so the stretch of a heavy atom's bond to one of its light atoms can be several times too low. The layer's copies are spectators, and whatever the equation names is added to them. Every structure has that same count, which stay whole on the slab but are arranged anew, and its energy is taken against the layer alone, as its own search arranged it, which needn't be the lowest way. What is added can squeeze the spectators into the rest of a small cell, which can cost more than on a wide face at this coverage. Only a metal atom that is added, bare or in a complex, may bond to spectators, and not if one of its ligands is their like. Any other bond to one counts as another species, and so as another step. Whether such a layer would form, or last at a process's temperature, isn't tested here.", "the_layer_alone_in_rev-vdW-DF2": {"copies_by_their_bonds": {"C to 1 Ru (×4); C to 2 Ru": 2, "C to 1 Ru (×5)": 1}}, "known_errors": ["Against 9 binding energies of H, O and small molecules on Ru, Rh and Ir, derived from measurements, the mean absolute error was 0.33 eV (29% of the mean size) in rev-vdW-DF2, 0.49 (43%) in r²SCAN+rVV10, 0.33 (29%) in optB88-vdW and 0.29 (25%) in RPBE. In rev-vdW-DF2, all of them were too strong. RPBE's error is mostly that of NH₃ and two alkanes, which it binds too weakly or not at all. In rev-vdW-DF2, 7 differences between them of over 0.2 eV (0.61 on average) were 25% off, and 100% had the right sign. So rev-vdW-DF2 missed our pass mark (0.2 eV and 25%, with differences under 50% off and 85% right in sign). Trends between faces are barely tested. No measured case had a halogen, a precursor or a large ligand, or was on Mo or a compound.", "That check is of clean faces. Among spectators only two values were checked, water's binding among O on Ru and CO's barrier to burning among O on Rh (with 0.44 of a layer, against the measured 0.5), and the mean absolute error was 0.18 eV (20% of the mean size) in rev-vdW-DF2, 0.33 (37%) in r²SCAN+rVV10, 0.18 (21%) in optB88-vdW and 0.27 (30%) in RPBE. These are too few for a pass.", "A lower arrangement may exist. A fragment that is no step's reactant has seldom had such a start.", "Of 161 random states and tops on covered faces, a search twice as long from another seed found one lower by over 0.1 eV for 29 (18%), by 1.12 eV at most, and only a higher one for 25. It found one for 1 of the 2 that had none.", "In 14 random cases with no spin in the narrower cells, VASP's r²SCAN+rVV10 gave the saddles' heights over their two ends within 0.008 eV of this program's on average (1.0% of their mean size), and 0.04 eV at worst."], "search": "The learned potential PET-MAD relaxed 73 starts, and then 32 changes to the lowest. Some were set aside, as it bonded to a spectator (6 starts). Another learned potential relaxed the lowest again. DFT relaxed 4 of the proposed structures.", "reaction": "NO(g) → NO*", "its_energy_eV": {"covered": {"rev-vdW-DF2": -3.01, "r²SCAN+rVV10": -3.0, "optB88-vdW": -2.97, "RPBE": -2.4, "range": "0.61 eV, 21% of their mean size (0.04 eV without RPBE)", "signs": "agree"}, "clean": {"rev-vdW-DF2": -2.86, "r²SCAN+rVV10": -2.9, "optB88-vdW": -2.79, "RPBE": -2.18}}, "rise_from_the_clean_face_eV": {"rev-vdW-DF2": -0.14, "r²SCAN+rVV10": -0.1, "optB88-vdW": -0.18, "RPBE": -0.22, "range": "0.12 eV, 75% of their mean size (0.08 eV without RPBE)", "signs": "agree"}, "in_rev-vdW-DF2": {"bonded": "N to 3 Ru", "bonded_on_the_clean_face": "N to 3 Ru", "bonds_to_the_slab_Å": {"N1–Ru(s)": [2.02, 2.03, 2.03]}, "own_bonds_Å": {"N1–O2": 1.25}, "bader_charge_e": -0.78, "bader_charges_e": {"N1": -0.29, "O2": -0.49}, "work_function_eV": {"the_layer_alone": 3.76, "with_it": 4.01}, "wavenumbers_cm-1": "138 161 334 413 427 1317", "to_the_nearest_spectators_Å": ["O2–H(l) 2.69", "O2–H(l) 2.96", "O2–H(l) 3.07"], "structure_Å": "N1 0.00 0.00 1.18; O2 0.07 -0.10 2.42; Ru(s) -1.42 -0.77 -0.05; Ru(s) 1.38 -0.79 -0.06; Ru(s) -0.01 1.62 -0.05; H(l) -0.18 2.57 2.71; H(l) 1.20 -2.83 2.47; H(l) 3.13 0.14 2.49"}, "notes": ["Some of the clean face's values are from a cell of another width."], "run_times": ["a search for a fragment's layers with the learned potential PET-MAD (244 atoms): 4,527 s on 16 vCPUs (AMD EPYC).", "anneals by molecular dynamics, and relaxations with a learned potential, and not DFT (148 atoms): 138 s on one shared H100.", "relaxations with a learned potential, and not DFT, 2 runs (148 to 150 atoms): 2 s each on one shared H100.", "rev-vdW-DF2 relaxation of a slab in our DFT code, 8 runs (148 to 150 atoms): 525 to 993 s each on 16 vCPUs (AMD EPYC, Intel Xeon).", "rev-vdW-DF2 single point on a slab in our DFT code, with a search for lower electronic states, 4 runs (148 to 150 atoms): 71 to 1,013 s each on 16 vCPUs (AMD EPYC, Intel Xeon).", "a search for a fragment's poses with the learned potential PET-MAD (102 atoms): 141 s on 16 vCPUs (Intel Xeon).", "a search for a fragment's poses among spectators with the learned potential PET-MAD (150 atoms): 504 s on 16 vCPUs (AMD EPYC).", "r²SCAN+rVV10 single point on a slab in our DFT code, with a search for lower electronic states, 2 runs (148 to 150 atoms): 371 to 387 s each on 16 vCPUs (AMD EPYC).", "optB88-vdW single point on a slab in our DFT code, with a search for lower electronic states, 2 runs (148 to 150 atoms): 137 to 160 s each on 16 vCPUs (AMD EPYC).", "RPBE single point on a slab in our DFT code, with a search for lower electronic states, 2 runs (148 to 150 atoms): 97 to 120 s each on 16 vCPUs (AMD EPYC, Intel Xeon).", "rev-vdW-DF2 force constants of an adsorbate by finite differences in our DFT code (150 atoms): 582 s on 16 vCPUs (Intel Xeon)."]}